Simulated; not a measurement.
{"formula": "CrCo5Ir6", "space_group": "Immm", "property": "magnetic ground state among collinear orders", "method": {"name": "r²SCAN", "program": "dft", "known_error": "On metals of V to Ni other than oxides and halides in our tests, it told rightly whether a magnet has a net moment or is an antiferromagnet in 82 of 96, made strong magnets' net moments 14% too large on average, and gave moments to 13 of 22 that have no magnetic order. Its competing phases and elements may have used any of our builds. Put on one zero, their energies agreed within 0.13 meV per atom in nine of ten, but about one magnetic run in fifty ended in another state."}, "notes": ["The moments are spins alone, and a site's is that within a sphere whose radius is about 0.4 of its atom's shortest bond.", "A label such as Co1 counts that element's sites, in the structure's order.", "The values with spin–orbit coupling rest on a further run, with no atom moved and the spins started along c. All the others leave it out.", "Moments that are too large can reverse the polarisation's sign, as they do in iron.", "r²SCAN puts the magnetic metals Cr, Fe and Co too low in energy beside many of their compounds, so one that has been made can seem unstable, most of all where that element is among its competing phases.", "In our tests r²SCAN made most magnetic metals' net moments too large, a few by over half. A weak moment can be several times too large, and even a large one may not be real."], "caution": "Some of these results are doubtful; see the notes after them.", "structure": {"cell": {"a": 3.8, "b": 7.192, "c": 11.326}, "sites": [["Cr", "2a", 0, 0, 0], ["Co", "2d", 0.5, 0, 0.5], ["Co", "4i", 0, 0, 0.3327], ["Co", "4j", 0.5, 0, 0.1679], ["Ir", "4h", 0, 0.2483, 0.5], ["Ir", "8l", 0, 0.2499, 0.1671]], "relaxed_in": "r²SCAN", "starting_structure": "a calculated one from the Alexandria database"}, "values": {"magnetic_order": "ferrimagnetic", "kind_of_order_is_decided_in_this_method": true, "net_moment_μB_per_formula_unit": 10.7, "magnetisation_T": 0.81, "site_moments_μB": {"Cr": -2.48, "Co1": 2.13, "Co2": 1.96, "Co3": 2.08, "Ir1": 0.6, "Ir2": 0.6}, "spin_polarisation_at_fermi_level_percent": -26, "with_spin_orbit": {"sizes_of_spin_moments_μB": {"Cr": 2.46, "Co": {"from": 1.84, "to": 2.08}, "Ir": 0.52}, "net_spin_moment_μB_per_formula_unit": 9.74}, "without_it_on_the_same_k_points": {"sizes_of_spin_moments_μB": {"Cr": 2.48, "Co": {"from": 1.93, "to": 2.12}, "Ir": 0.58}, "net_spin_moment_μB_per_formula_unit": 10.42}, "list_of_orders": [{"order": "the ground state's order (spins opposed in none of the Co2–Co3 pairs at 2.66 Å, none of the Co1–Co2 pairs at 2.68 Å and all of the Co3–Cr pairs at 2.69 Å)", "energy_meV_per_magnetic_atom": -94}, {"order": "spins opposed in all of the Co2–Co3 pairs at 2.66 Å, all of the Co1–Co2 pairs at 2.68 Å and all of the Co3–Cr pairs at 2.69 Å", "energy_meV_per_magnetic_atom": -37}, {"order": "spins opposed in none of the Co2–Co3 pairs at 2.66 Å, all of the Co1–Co2 pairs at 2.68 Å and all of the Co3–Cr pairs at 2.69 Å", "energy_meV_per_magnetic_atom": -35}, {"order": "parallel spins", "energy_meV_per_magnetic_atom": 0}]}, "ground_state": {"method": "r²SCAN", "program": "dft", "energy_above_hull_meV_per_atom": 103}, "notes_on_the_results": {"notes": ["By their coarse meshes of k-points, the list's energies can be several meV off.", "The polarisation is averaged over about 0.1 eV, and is negative since it favours the minority spin.", "Spins are parallel out to 2.66 Å, and opposed in all of the Co3–Cr pairs at 2.69 Å and in all of the Co1–Cr pairs at 3.60 Å.", "This is the lowest state found from 55 collinear starts. The list's distances and energies, per Cr or Co atom, are from rougher runs with fewer k-points, on one structure close to the final one. With the two compared states relaxed and with the full k-points, this state lies 49 meV per Cr or Co atom below the state that parallel spins led to. Some spins of a parallel start turned over by themselves, so there is no relaxed parallel state to compare with. The list leaves out further states, from −32 up."]}}